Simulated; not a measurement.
{"material": "Cmcm LaRh(010) on Fm-3m PaN(100)", "family": "joints between two conductors", "design": {"substrate": "PaN", "film": "LaRh", "fit": 1}, "method": "One abrupt interface between two stoichiometric slabs in vacuum, at 0 K, with the film strained to the substrate. Indices are on the axes of each space group's standard setting. Each crystal was relaxed beforehand in r²SCAN+rVV10 in VASP. The learned potential PET-MAD ranked its faces and endings, and with D3 chose the arrangement, and but for magnetic metals and some other magnets set the film's thinning and inner displacements and each slab's far face, which DFT holds as they are. r²SCAN+rVV10 in our DFT code (PAW, 480 eV, dipole correction) relaxed up to 6 Å on each side of the interface, and the same atoms of each slab alone, for up to three pairs of endings. The values are those of the pair with the highest work of separation less the cost of its two cuts, which is the potential's less what the bare slabs gain in DFT.", "check_against_measurements": {"summary": "The works were compared with published values for 30 pairs. The 6 pairs of solid elements, whose values rest on estimated surface energies, were 0.27 J/m² off (root mean square), but the 24 of a metal on a carbide, nitride or boride, mostly measured as liquid drops and then raised by 28% (the median by which the solid metals' calculated surface energies exceed their liquids' measured surface tensions), were 1.3 J/m² too high on average, and their differences hardly beat predicting none (1.15 against 1.26 J/m²). The work functions of 41 faces, nearly all of elements, were 0.31 eV off, and 0.11 eV too low on average. Works between other compounds, and the distance, are unchecked. About a fifth of the library was added after this comparison: most of its magnets, ordered alloys and semimetals, every crystal of over 24 atoms, and those with Pr, Nd or a noble gas.", "properties": {"work of separation": {"bar": "missed, with an error in a change of 1.18 J/m², against a bar of 0.45 and 1.44 for predicting no change", "least_change_taken_as_resolved": "1.45 J/m²"}, "contact potential": {"bar": "missed, with an error in a change of 0.41 eV, against a bar of 0.30 and 0.82 for predicting no change", "least_change_taken_as_resolved": "0.45 eV"}}}, "warnings": ["Nothing tests how far the two crystals would react in time, or whether this interface could be grown. Other faces, endings or oxygen contents can give very different values."], "caution": "Some of these results are doubtful; see the notes after them.", "substrate": {"formula": "PaN", "space_group": "Fm-3m", "lattice_lengths_A": [4.935, 4.935, 4.935], "face": "(100)", "cells_in_the_ending": 1, "outer_planes_before_relaxing": "PaN, PaN at 2.5 Å", "on_the_relaxed_bare_face": "each element's outermost atom lies at a depth of 0.0 Å for N and 0.1 Å for Pa", "bare_work_function_eV": 2.68}, "film": {"formula": "LaRh", "space_group": "Cmcm", "lattice_lengths_A": [3.966, 11.513, 4.098], "face": "(010)", "cells_in_the_ending": 1, "outer_planes_before_relaxing": "La, Rh at 0.6 Å, Rh at 2.6 Å", "on_the_relaxed_bare_face": "each element's outermost atom lies at a depth of 0.0 Å for La and 0.6 Å for Rh", "note": "The lattice lengths are the unstrained crystal's, and the bare levels the strained film's.", "bare_work_function_eV": 2.72}, "fit": "4 cells of LaRh(010) on 5 of PaN(100), with [001] along [01-3], in 60.9 Å² and 82 atoms; the film is strained by −1.6% and −4.8% in the plane and +5.0% along its normal", "values": {"work_of_separation_J_per_m2": 1.6, "shortest_distance_across_A": 2.03, "contact_potential_eV": 0.04}, "standard_errors": {}, "definitions": {"work_of_separation_J_per_m2": "The energy to part the interface into two relaxed slabs, with the film still strained.", "shortest_distance_across_A": "The shortest distance between an atom of the substrate and one of the film.", "contact_potential_eV": "The film's work function less the substrate's, on the bare faces that join."}, "search": ["the learned potential PET-MAD, with D3's dispersion, relaxed 32 placings, and has a work of separation of 1.55 J/m² for this one", "PaN ends, before relaxing and in one cell of its face, in PaN, PaN at 2.5 Å", "LaRh ends, before relaxing and in one cell of its face, in La, Rh at 0.6 Å, Rh at 2.6 Å"], "other_endings": [], "bonding": "shortest distance across 2.03 Å (Rh–N, the film's atom first); contacts within 1.17 times their covalent radii and 0.7 Å of both atoms' shortest: Rh–N 1.6 per nm² at 2.03 Å, La–N 6.6 per nm² at 2.88–2.91 Å, La–Pa 6.6 per nm² at 3.20–3.22 Å, Rh–Pa 8.2 per nm² at 3.30–3.73 Å", "structure": {"cell_A": [[3.49, 6.98, 0.0], [-6.98, 3.49, 0.0], [0.0, 0.0, 35.84]], "symbols": "Pa N Pa N Pa N Pa N Pa N Pa N Pa N Pa N Pa N Pa N Pa N Pa N Pa N Pa N Pa N Pa N Pa N Pa N Pa N Pa N Pa N Pa N Pa N Pa N Pa N La Rh Rh La La Rh Rh La La Rh Rh La La Rh Rh La La Rh Rh La La Rh Rh La La Rh Rh La La Rh Rh La", "substrate_atoms": 50, "positions_from_the_learned_potential_A": [[-3.5, 3.48, 7.17], [-1.78, 5.23, 7.09], [-1.75, 5.23, 9.55], [-3.5, 3.49, 9.46], [-3.49, 3.49, 12.0], [-1.74, 5.23, 12.0], [-1.73, 5.25, 14.45], [-3.48, 3.5, 14.56], [-3.38, 3.58, 16.9], [-1.87, 5.42, 16.88], [-3.5, 6.97, 7.17], [-1.78, 8.72, 7.09], [-1.75, 8.72, 9.55], [-3.5, 6.98, 9.46], [-3.49, 6.98, 12.0], [-1.74, 8.72, 12.0], [-1.72, 8.71, 14.45], [-3.5, 7.0, 14.56], [-3.58, 7.07, 16.91], [-1.58, 8.85, 16.88], [3.48, 6.97, 7.17], [-5.27, 5.23, 7.09], [-5.24, 5.23, 9.55], [3.48, 6.98, 9.46], [0.0, 0.0, 12.0], [-5.23, 5.23, 12.0], [-5.23, 5.23, 14.38], [-3.49, 10.46, 14.56], [-3.39, 10.38, 16.91], [-5.24, 5.25, 16.64], [-0.01, 3.48, 7.17], [1.71, 5.23, 7.09], [1.74, 5.23, 9.55], [-0.01, 3.49, 9.46], [-0.0, 3.49, 12.0], [1.74, 5.23, 12.0], [1.73, 5.25, 14.45], [-0.02, 3.49, 14.55], [-0.08, 3.39, 16.9], [1.58, 5.14, 16.88], [-0.01, 6.97, 7.17], [-1.78, 1.74, 7.09], [-1.75, 1.74, 9.55], [-0.01, 6.98, 9.46], [-0.0, 6.98, 12.0], [-1.74, 1.74, 12.0], [-1.75, 1.73, 14.45], [-0.01, 6.99, 14.59], [0.01, 6.98, 17.07], [-1.65, 1.58, 16.88], [-3.48, 8.72, 28.75], [-4.35, 2.62, 28.15], [1.75, 6.1, 26.05], [-6.1, 3.49, 25.48], [1.78, 6.11, 22.88], [-6.09, 3.54, 22.26], [-3.48, 8.72, 20.11], [-4.51, 2.55, 19.76], [-5.22, 5.23, 28.75], [-2.61, 6.11, 28.15], [0.01, 2.62, 26.05], [-4.36, 6.98, 25.48], [-0.01, 2.63, 22.87], [-4.37, 6.93, 22.25], [-5.24, 5.23, 20.02], [-2.54, 5.97, 19.77], [0.01, 6.98, 28.75], [-0.86, 0.87, 28.15], [-1.74, 7.85, 26.05], [-2.61, 1.74, 25.48], [-1.77, 7.85, 22.88], [-2.65, 1.74, 22.24], [0.0, 6.98, 19.98], [-0.95, 1.02, 19.77], [-1.74, 3.49, 28.75], [0.88, 4.36, 28.15], [-3.48, 4.36, 26.05], [-0.87, 5.23, 25.48], [-3.48, 4.36, 22.87], [-0.83, 5.25, 22.24], [-1.73, 3.5, 20.06], [1.04, 4.43, 19.75]], "relaxed_positions_A": [[-3.5, 3.48, 7.17], [-1.78, 5.23, 7.09], [-1.75, 5.23, 9.55], [-3.5, 3.49, 9.46], [-3.49, 3.49, 12.0], [-1.74, 5.23, 12.0], [-1.74, 5.25, 14.45], [-3.5, 3.5, 14.47], [-3.37, 3.52, 16.87], [-1.8, 5.36, 16.95], [-3.5, 6.97, 7.17], [-1.78, 8.72, 7.09], [-1.75, 8.72, 9.55], [-3.5, 6.98, 9.46], [-3.49, 6.98, 12.0], [-1.74, 8.72, 12.0], [-1.73, 8.72, 14.45], [-3.5, 6.97, 14.47], [-3.52, 7.1, 16.87], [-1.61, 8.78, 16.95], [3.48, 6.97, 7.17], [-5.27, 5.23, 7.09], [-5.24, 5.23, 9.55], [3.48, 6.98, 9.46], [0.0, 0.0, 12.0], [-5.23, 5.23, 12.0], [-5.23, 5.24, 14.42], [-3.48, 10.48, 14.47], [-3.46, 10.36, 16.87], [-5.23, 5.24, 16.7], [-0.01, 3.48, 7.17], [1.71, 5.23, 7.09], [1.74, 5.23, 9.55], [-0.01, 3.49, 9.46], [0.0, 3.49, 12.0], [1.74, 5.23, 12.0], [1.73, 5.24, 14.45], [0.01, 3.48, 14.47], [-0.12, 3.46, 16.87], [1.62, 5.18, 16.95], [-0.01, 6.97, 7.17], [-1.78, 1.74, 7.09], [-1.75, 1.74, 9.55], [-0.01, 6.98, 9.46], [0.0, 6.98, 12.0], [-1.74, 1.74, 12.0], [-1.75, 1.73, 14.45], [0.0, 6.98, 14.5], [0.0, 6.98, 16.99], [-1.69, 1.62, 16.95], [-3.48, 8.73, 28.93], [-4.36, 2.62, 28.34], [1.75, 6.11, 26.23], [-6.11, 3.49, 25.66], [1.74, 6.12, 22.97], [-6.14, 3.48, 22.36], [-3.49, 8.72, 20.22], [-4.53, 2.54, 19.71], [-5.23, 5.24, 28.93], [-2.61, 6.11, 28.34], [0.0, 2.62, 26.23], [-4.36, 6.98, 25.66], [0.04, 2.6, 22.94], [-4.33, 6.99, 22.36], [-5.23, 5.23, 18.73], [-2.49, 5.96, 19.69], [0.01, 6.98, 28.93], [-0.87, 0.87, 28.34], [-1.74, 7.85, 26.23], [-2.62, 1.75, 25.66], [-1.74, 7.84, 22.97], [-2.62, 1.81, 22.38], [0.0, 6.98, 20.29], [-1.0, 1.02, 19.68], [-1.74, 3.49, 28.93], [0.88, 4.36, 28.34], [-3.49, 4.36, 26.23], [-0.87, 5.24, 25.66], [-3.53, 4.38, 22.94], [-0.86, 5.18, 22.38], [-1.74, 3.49, 20.21], [1.04, 4.45, 19.7]], "largest_force_eV_per_A": 0.064}, "notes_on_the_results": {"warnings": ["The joined cell has rearranged, moving an atom of Rh in LaRh by 1.6 Å, and another search could end elsewhere."]}, "run_times": ["structure search with the learned potential PET-MAD and D3 (82 atoms): 139 s on 16 vCPUs (AMD EPYC).", "r²SCAN+rVV10 relaxation of a slab in our DFT code, 3 runs (32 to 82 atoms): 105 to 1,898 s each on 16 vCPUs (AMD EPYC).", "r²SCAN+rVV10 single point of a slab in our DFT code, 3 runs (32 to 82 atoms): 73 to 674 s each on 16 vCPUs (AMD EPYC)."]}